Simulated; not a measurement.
{"formula": "LaYCo10", "space_group": "Pmmm", "property": "Bader charges", "method": {"name": "r²SCAN, with Bader's analysis of the density", "program": "our DFT code", "known_error": "In our tests on over 100 crystals, our DFT code's and VASP's mean charges of an element differed by 0.01 e in the median, and by about 0.3 e at most, in perchlorates, where our DFT code's match a calculation with all the electrons."}, "notes": ["Sites are numbered by element in the order of the structure's list, and are given only where an element's atoms differ by 0.05 e or more.", "A Bader charge is not an oxidation state: in a salt it's usually smaller, and in an alloy it also counts how the atoms share the space.", "Our own script averages the atoms' charges, and gives any maximum of the density on a bond between two like atoms of a non-metal or metalloid to those atoms.", "Electrons between the atoms, as in an electride, count as an atom's unless the density has a maximum there.", "The remaining notes are on the crystal's structure and ground state.", "r²SCAN puts the magnetic metals Cr, Fe and Co too low in energy beside many of their compounds, so one that has been made can seem unstable, most of all where that element is among its competing phases.", "r²SCAN can give a metal moments that are too large, or that the real one lacks, and can choose the wrong order."], "values": {"mean_charges_e": {"La": 1.41, "Y": 1.68, "Co": -0.31}, "charges_of_unlike_sites_e": {"Co1": -0.34, "Co2": -0.27, "Co3": -0.33, "Co4": -0.29, "Co5": -0.31}, "mean_basin_volumes_Å3": {"La": 19.9, "Y": 14.3, "Co": 13.7}}, "structure": {"cell": {"a": 3.865, "b": 4.952, "c": 8.959}, "sites": [["La", "1a", 0, 0, 0], ["Y", "1g", 0, 0.5, 0.5], ["Co", "1d", 0.5, 0, 0.5], ["Co", "1f", 0.5, 0.5, 0], ["Co", "2q", 0, 0, 0.3449], ["Co", "2r", 0, 0.5, 0.1736], ["Co", "4v", 0.5, 0.2563, 0.2595]], "relaxed_in": "r²SCAN", "starting_structure": "a calculated one from the Materials Project"}, "ground_state": {"method": "r²SCAN", "program": "our DFT code", "energy_above_hull_meV_per_atom": 45, "magnetic_order": "ferromagnetic"}, "run_times": {"this_property": ["Our DFT code, r²SCAN single point with Bader charges (12 atoms, 504 k-points, spin-polarised): 80 s on 16 vCPUs (AMD EPYC)."]}}